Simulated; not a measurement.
{"series": "Ru in place of Au at the dislocations of Au", "what_changes": "the dislocation", "about": "These values are gathered from the members' own records, and the series may have further members that aren't given here. A pair of members is compared in the methods that have both. The methods disagree on it if two put it in opposite orders, each by more than any stated margin, and it's otherwise too close to tell if one is within that margin. Signs are counted likewise. A percentage is null where the mean size is within the margin. Agreement between methods doesn't show that they're right.", "quantities": [{"quantity": "the binding energy at the best place found, in eV (positive for attraction)", "methods_and_checks": ["Plane-wave PAW DFT, on periodic arrays of dislocations 1 to 4 nm apart. PBEsol relaxed the structures, or RPBE those of Fe, Co and Ni, and the other methods are single points. This kind of calculation narrowly missed its check against measurements. r²SCAN gave 9 of 13 bindings within a factor of 1.5 (median error 18%), while H in Al, N in Fe, O in Ta and Ag in Al were 36 to 70% too weak. Differences between like cases had 13 of 16 signs right, but a median error of 53%, where 50% was allowed. That covers only the hosts Al, Fe, Ni, Cu, Ag, Ta and W."], "members": [{"member": "1/2⟨110⟩ 60° dislocation", "note": "Its record lists doubts.", "PBEsol": 0.0, "r²SCAN": 0.03, "RPBE": 0.03}, {"member": "1/2⟨110⟩ edge dislocation", "note": "Its record lists doubts.", "PBEsol": -0.05, "r²SCAN": -0.11, "RPBE": -0.06}], "agreement": {"margin": 0.03, "all methods": {"on_each_member's_sign": {"agree": 1, "disagree": 0, "too_close_to_tell": 1}, "on_each_pair's_order": {"agree": 1, "disagree": 0}}, "r²SCAN against PBEsol": {"on_each_member's_sign": {"agree": 1, "disagree": 0, "too_close_to_tell": 1}, "on_each_pair's_order": {"agree": 1, "disagree": 0}, "mean_difference": -0.015, "mean_absolute_difference_as_percent_of_the_mean_size": null, "mean_absolute_difference_in_changes_between_members_as_percent_of_their_mean_size": 180.0}, "RPBE against PBEsol": {"on_each_member's_sign": {"agree": 1, "disagree": 0, "too_close_to_tell": 1}, "on_each_pair's_order": {"agree": 1, "disagree": 0}, "mean_difference": 0.01, "mean_absolute_difference_as_percent_of_the_mean_size": null, "mean_absolute_difference_in_changes_between_members_as_percent_of_their_mean_size": 80.0}}}]}